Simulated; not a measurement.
{"film": "amorphous Ta₃N₅", "guest": "Mn", "charge": "+3", "method": "Plane-wave PAW DFT in our DFT code, at Γ, in fixed periodic cells with one added atom of the guest. Many starts were proposed by a learned potential, and r²SCAN found every structure here, with a cutoff of 330 eV, coarse grids and a held total spin. Energies are single points at those structures, with a free spin and the program's search for lower electronic states, in r²SCAN, r²SCAN+rVV10 and PBEsol at 570 eV, and in HSE06 and DD-PBE0 at 510 eV. (The cutoffs are smooth, and the program's warnings quote their upper ends, 10% higher.) Another method may prefer another site, spin or path than r²SCAN's. DD-PBE0 is PBE0 with 1/ε∞ of exact exchange, here 0.11. A full shell with a wide gap was tested for a magnetic state only in r²SCAN. There is no spin–orbit coupling, and no thermal or zero-point term. A cell's highest filled and lowest empty Kohn–Sham levels are given where they lie at the guest, shifted for its images, which can put them outside the gap.", "cells": "The film is modelled by 5 periodic cells, with no surface, which were chosen from 8 for a low energy and a wide gap. They were quenched from the melt, with springs to keep hot anions from pairing: 3 by the learned potential NEP89, under 1 GPa, at a median of about 40 K/ps and 2 by the learned potential PET-MAD-S 1.6 at a median of about 300 K/ps. The learned potential PET-MAD-S 1.6 then annealed each briefly and kept whichever of 230 or more local disturbances lowered it, and r²SCAN+rVV10 relaxed it to zero stress. This record uses 2 of them.", "check_against_measurements": "This film and charge haven't been checked. In the method's main check, which it missed, singly charged ions' barriers in SiO₂ and As₂Se₃ were about a quarter too low. Six looser comparisons were from 56% too low to 31% too high, and four disputed or doubtful measurements were missed by factors of 2 to 9.", "known_errors": "Cells' barriers scatter by a median 21% of their mean. A missed chain leaves a barrier too high, and a missed site too low. Searched twice as hard from another seed, 11 barriers under 2.8 eV moved by a mean of 7% (37% at worst). Higher ones are usually too high: 11 moved by a mean of 12% (39% at worst), mostly downwards. The RPA, at r²SCAN's structures, differed from 113 full shells' barriers by a mean of 4%, and VASP's r²SCAN from 14 barriers by 1%. In cells four times as large, 9 barriers at charge +1 moved by a mean of 1.4%, and 3 other saddles weren't found again. Real films have rarer and deeper traps, and other defects, than a few small cells do.", "film_alone": {"atoms_in_a_cell": {"N": 70, "Ta": 42}, "density_g_per_cm3": 10.28, "r²SCAN_permittivity_at_Γ_as_a_median_of_three_cells": {"static": 42.15, "optical": 8.98}, "gap_at_Γ_eV": {"r²SCAN": 1.71, "r²SCAN+rVV10": 1.7, "PBEsol": 1.41, "HSE06": 2.33, "DD-PBE0": 2.14}}, "definitions": "A cell's barrier is the highest top on the lowest chain of hops found that takes the guest from its lowest site to a site at least 10 Å away, and counts from the lowest site. The search, in r²SCAN, pulled the guest from the low sites in many directions, ran elastic bands between some of them, converged the saddles that mattered, and relaxed to both sides of each. The other methods were run only at the first site and r²SCAN's one or two highest tops, so they can miss their own highest. It's that atom's own barrier, with no field and no other defect. The charge is the whole cell's, and the barrier has no correction for its images. The film's strain energy is that of its atoms as they stand, with the guest taken away, over the untouched film. Its lasting change compares the last site with the first, each emptied and relaxed. Two of the film's atoms count as bonded up to 0.33 Å over their covalent radii's sum, unless both are Si, Ge, B or P and they share two or more N, O or C neighbours. A bond is listed as broken or made only if their distance also changes by over 0.5 Å, and a metal's contacts with metals, Si or Ge aren't listed.", "this_charge's_mean_energy_over_the_stablest_at_mid-gap_eV": {"r²SCAN": 0.24, "HSE06": 0.46}, "mean_barrier_eV": {"r²SCAN": 3.06, "r²SCAN+rVV10": 3.06, "PBEsol": 2.35, "HSE06": 3.03, "DD-PBE0": 2.86}, "methods_spread_percent_of_r²SCAN's": 23, "methods_agree_on_the_cells'_order": true, "rates": {"about": "log₁₀ of the rate a second of such a move, from each method's mean barrier, with an assumed prefactor of 10¹³ a second, no field, and the film and the charge unchanged. An error of 0.2 eV is 1.5 powers of ten at 400 °C.", "100 °C": {"r²SCAN": -28.3, "r²SCAN+rVV10": -28.3, "PBEsol": -18.7, "HSE06": -27.9, "DD-PBE0": -25.6, "r²SCAN's_slowest_and_fastest_cells": [-32.4, -24.2]}, "400 °C": {"r²SCAN": -9.9, "r²SCAN+rVV10": -9.9, "PBEsol": -4.6, "HSE06": -9.7, "DD-PBE0": -8.4, "r²SCAN's_slowest_and_fastest_cells": [-12.1, -7.6]}}, "by_cell": {"cell 1": {"search": "10 paths that a learned potential proposed, 186 pulls and 14 bands met 95 sites and 32 converged saddles, in 10,113 force calls, of which the last 4,914 gained little or nothing.", "barrier_eV": {"r²SCAN": 3.36, "r²SCAN+rVV10": 3.4, "PBEsol": 2.59, "HSE06": 3.28, "DD-PBE0": 3.22, "r²SCAN in VASP 6.6.1": 3.39}, "r²SCAN": {"lowest_site": {"film's_bonds_changed": "none", "neighbours_Å": "N 2.02, N 2.03, N 2.05, N 2.18", "guest's_Bader_charge_e": 1.55, "cell's_moment_μB": 4.0, "guest's_Hirshfeld_moment_μB": 3.82, "lowest_empty_level": {"over_the_film's_valence_edge_eV": 0.75, "share_on_the_guest": 0.34}, "film's_strain_energy_eV": 2.52, "atoms_within_3.6_Å_of_the_guest_xyz": "N -1.07 1.60 -0.58; N -1.83 -0.83 -0.33; N 0.06 -1.04 1.76; N 2.00 0.56 -0.69; Ta -2.69 0.85 0.42; N -0.57 -3.01 -0.31; N -2.01 1.00 2.20; Ta 0.77 -2.86 1.32; Ta -1.87 -1.85 -2.19; N 2.17 -2.64 -0.39; Ta 3.22 -1.05 -0.71; N 0.01 -2.06 -2.80; N 1.64 2.82 1.20; Ta -0.68 3.01 -1.77"}, "highest_top": {"distance_from_the_lowest_site_Å": 4.0, "film's_bonds_changed_since_then": {"broken": {"Ta–N": 2}, "made": {"Ta–N": 5}}, "neighbours_Å": "N 1.84, N 1.93, N 1.99, N 2.07", "guest's_Bader_charge_e": 1.51, "cell's_moment_μB": 4.0, "guest's_Hirshfeld_moment_μB": 3.33, "film's_strain_energy_eV": 4.45, "atoms_within_3.6_Å_of_the_guest_xyz": "N -0.60 -0.73 1.58; N -1.37 1.31 -0.38; N 1.35 0.82 -1.21; N 0.83 -1.79 -0.64; Ta -0.21 1.13 -2.37; Ta 2.59 -0.75 -0.57; N 0.28 2.09 1.79; N -1.02 -0.69 -2.55; Ta -1.83 1.23 1.80; Ta 0.50 -2.54 1.28; N 2.56 -0.88 1.30; Ta 0.01 -2.48 -2.42"}, "hops": [{"top_eV": 3.36, "neighbours_at_the_top_Å": "N 1.84, N 1.93, N 1.99, N 2.07", "next_site_eV": 1.75, "neighbours_there_Å": "N 1.87, N 1.90, N 1.96, N 2.06", "guest_moves_Å": 5.4, "film's_largest_move_Å": 1.2, "lesser_sites_passed": 1}, {"top_eV": 2.06, "neighbours_at_the_top_Å": "N 1.86, N 1.90, N 2.01, N 2.18, N 2.46", "next_site_eV": 0.88, "neighbours_there_Å": "N 1.91, N 1.95, N 1.97, N 2.04", "guest_moves_Å": 1.5, "film's_largest_move_Å": 0.8, "lesser_sites_passed": 1}, {"top_eV": 2.07, "neighbours_at_the_top_Å": "N 1.84, N 2.00, N 2.04, N 2.46, N 2.60", "next_site_eV": 1.83, "neighbours_there_Å": "N 1.85, N 1.95, N 2.07, N 2.08", "guest_moves_Å": 2.5, "film's_largest_move_Å": 0.6}, {"top_eV": 2.37, "neighbours_at_the_top_Å": "N 1.78, N 2.01, N 2.09, N 2.65", "next_site_eV": 0.94, "neighbours_there_Å": "N 1.89, N 1.96, N 2.00, N 2.11, N 2.28", "guest_moves_Å": 3.0, "film's_largest_move_Å": 0.7, "lesser_sites_passed": 1}, {"top_eV": 2.23, "neighbours_at_the_top_Å": "N 1.97, N 2.00, N 2.33, N 2.34, N 2.53, N 2.65, Ta 2.76", "next_site_eV": 1.5, "neighbours_there_Å": "N 1.90, N 2.00, N 2.04, N 2.04, N 2.16", "guest_moves_Å": 1.6, "film's_largest_move_Å": 0.9}], "film's_bonds_changed_at_the_end": {"broken": {"Ta–N": 2}, "made": {"Ta–N": 2}}, "lasting_change_in_the_film_eV": 0.0}}, "cell 2": {"search": "9 paths that a learned potential proposed, 159 pulls and 19 bands met 94 sites and 24 converged saddles, in 9,686 force calls, of which the last 4,153 gained little or nothing.", "barrier_eV": {"r²SCAN": 2.76, "r²SCAN+rVV10": 2.73, "PBEsol": 2.12, "HSE06": 2.78, "DD-PBE0": 2.5}, "r²SCAN": {"lowest_site": {"film's_bonds_changed": {"broken": {"Ta–N": 1}}, "neighbours_Å": "N 1.87, N 1.93, N 2.00, N 2.02, N 2.60", "guest's_Bader_charge_e": 1.54, "cell's_moment_μB": 4.0, "guest's_Hirshfeld_moment_μB": 3.49, "film's_strain_energy_eV": 2.69, "atoms_within_3.6_Å_of_the_guest_xyz": "N 1.74 -0.67 -0.16; N -0.63 -1.80 0.27; N 0.77 1.64 -0.87; N -1.62 0.27 -1.18; N 0.43 1.21 2.26; Ta 2.57 0.79 -1.19; Ta -1.12 2.16 -1.83; Ta -2.69 -1.49 -0.05; N 0.95 -1.82 2.42; Ta 1.97 -2.44 0.58; Ta -1.22 -0.84 -2.99; N 0.42 0.32 -3.30; Ta -0.78 -2.91 1.86; Ta 2.20 2.14 1.81"}, "highest_top": {"distance_from_the_lowest_site_Å": 4.1, "film's_bonds_changed_since_then": {"broken": {"Ta–N": 3}, "made": {"Ta–N": 6}}, "neighbours_Å": "N 1.86, N 1.88, N 1.90, N 2.05, N 2.69", "guest's_Bader_charge_e": 1.44, "cell's_moment_μB": 4.0, "guest's_Hirshfeld_moment_μB": 3.22, "film's_strain_energy_eV": 4.59, "atoms_within_3.6_Å_of_the_guest_xyz": "N -0.53 -0.83 1.58; N 0.03 0.43 -1.83; N -0.67 1.60 0.77; N 1.94 -0.66 0.13; N 0.09 -2.62 -0.60; Ta 1.11 -2.15 1.27; Ta 1.97 -0.28 -1.88; Ta -2.14 1.78 -0.43; Ta -0.30 1.01 2.65; N 1.70 1.63 2.26; N -3.35 0.48 0.43; N -2.40 -2.42 0.39; Ta 3.00 0.45 1.63; Ta -2.80 -1.01 1.78; N 1.89 -1.14 2.71; N 3.14 1.63 -0.26; Ta -1.12 0.25 -3.41"}, "hops": [{"top_eV": 2.39, "neighbours_at_the_top_Å": "N 1.93, N 1.94, N 2.03, N 2.13, N 2.48", "next_site_eV": 1.08, "neighbours_there_Å": "N 1.91, N 1.92, N 1.97, N 2.01, N 2.01, N 2.03", "guest_moves_Å": 3.1, "film's_largest_move_Å": 1.2, "lesser_sites_passed": 4}, {"top_eV": 2.74, "neighbours_at_the_top_Å": "N 1.89, N 1.95, N 1.97, N 2.20, N 2.44, N 2.53", "next_site_eV": 2.53, "neighbours_there_Å": "N 1.88, N 1.94, N 2.00, N 2.02", "guest_moves_Å": 0.6, "film's_largest_move_Å": 1.2}, {"top_eV": 2.76, "neighbours_at_the_top_Å": "N 1.86, N 1.88, N 1.90, N 2.05, N 2.69", "next_site_eV": 0.75, "neighbours_there_Å": "N 1.91, N 1.96, N 2.00, N 2.04, N 2.47", "guest_moves_Å": 3.3, "film's_largest_move_Å": 1.1, "lesser_sites_passed": 2}, {"top_eV": 1.62, "neighbours_at_the_top_Å": "N 1.87, N 2.13, N 2.36", "next_site_eV": 1.18, "neighbours_there_Å": "N 1.92, N 2.07, N 2.08, N 2.11", "guest_moves_Å": 1.8, "film's_largest_move_Å": 0.6}, {"top_eV": 2.33, "neighbours_at_the_top_Å": "N 1.84, N 1.96, N 1.97", "next_site_eV": 1.72, "neighbours_there_Å": "N 1.90, N 1.92, N 2.11, N 2.16, N 2.31, N 2.68", "guest_moves_Å": 2.5, "film's_largest_move_Å": 0.8}, {"top_eV": 2.08, "neighbours_at_the_top_Å": "N 1.86, N 1.93, N 2.11, N 2.12", "next_site_eV": 1.1, "neighbours_there_Å": "N 1.85, N 1.91, N 1.93, N 1.98", "guest_moves_Å": 1.6, "film's_largest_move_Å": 1.3}], "film's_bonds_changed_at_the_end": {"broken": {"Ta–N": 5}, "made": {"Ta–N": 5}}, "lasting_change_in_the_film_eV": 0.82}}}, "doubts": ["Some of these results are doubtful; see the notes after them."], "notes_on_the_results": {"doubts": ["In cell 2 the guest leaves the film damaged, so a lower way probably exists, which may be a collective one."]}, "run_times": ["further relaxations at one charge, in r²SCAN at the searches' cutoff, in our DFT code, 2 runs (113 atoms): 163 to 195 s each on one H100.", "a stretch of the search for hops, in r²SCAN at the searches' cutoff, in our DFT code, 4 runs (113 atoms): 701 to 1,020 s each on one H100.", "searches for saddles and their ends with a learned potential, and not DFT, 4 runs (113 atoms): 554 to 676 s each on one shared H100.", "saddles from proposed paths, in r²SCAN at the searches' cutoff, in our DFT code, 2 runs (113 atoms): 360 to 424 s each on one H100.", "bands that could complete a lower chain, in r²SCAN at the searches' cutoff, in our DFT code, 2 runs (113 atoms): 54 to 140 s each on one H100.", "single points in r²SCAN, with the search for lower states, in our DFT code, 8 runs (112 to 113 atoms): 157 to 1,664 s each on 8 vCPUs (AMD EPYC 9755).", "single points in r²SCAN, then r²SCAN+rVV10, then PBEsol, with the search for lower states, in our DFT code, 5 runs (113 atoms): 456 to 813 s each on 8 vCPUs (AMD EPYC 9755).", "single points in HSE06, then DD-PBE0, with the search for lower states, in our DFT code, 5 runs (113 atoms): 42 to 45 s each on one H100.", "relaxations of the film with the guest taken out, in r²SCAN at the searches' cutoff, in our DFT code, 3 runs (112 atoms): 276 to 497 s each on 4 vCPUs (AMD EPYC 9755)."]}